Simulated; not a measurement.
{"formula": "Na2RuO3", "space_group": "C2/c", "property": "altermagnetism and spin splitting", "method": {"name": "r²SCAN", "program": "dft", "known_error": "Its classing of a given order agreed with a second analysis for all 137 antiferromagnets in our tests, so it is as sure as the calculated order and structure."}, "notes": ["These values belong to the calculated collinear order, which may well not be the real one, and another order would have others.", "The remaining notes are on the crystal's structure and ground state.", "r²SCAN can choose the wrong magnetic order, or give one to a crystal that really has none."], "caution": "The crystal's structure or ground state is in some doubt; see the notes after the results.", "structure": {"cell": {"a": 5.424, "b": 9.311, "c": 10.711, "beta": 99.79}, "sites": [["Na", "4c", 0.25, 0.25, 0], ["Na", "4e", 0, 0.5854, 0.25], ["Na", "8f", 0.2386, 0.4201, 0.5012], ["Ru", "4e", 0, 0.2525, 0.25], ["Ru", "4e", 0, 0.9173, 0.25], ["O", "8f", 0.0979, 0.0852, 0.1473], ["O", "8f", 0.1438, 0.4004, 0.146], ["O", "8f", 0.1446, 0.2295, 0.6466]], "relaxed_in": "r²SCAN", "starting_structure": "a measured one from the Crystallography Open Database"}, "values": {"is_altermagnet": false, "largest_spin_moment_within_a_sphere_μB": 1.12}, "ground_state": {"method": "r²SCAN", "program": "dft", "energy_above_hull_meV_per_atom": 0, "magnetic_order": "antiferromagnetic"}, "notes_on_the_results": {"notes": ["In the calculated order, spins are opposed in 1/3 of the Ru1–Ru2 pairs at 3.12 Å. An element's sites are numbered as they come in the structure. The real crystal's pattern can be another.", "It isn't an altermagnet, since a translation takes one spin's atoms to the other's, which makes the two spins' bands the same at every k-point. None of the orders that were searched is one.", "The remaining notes are on the crystal's structure and ground state.", "In its magnetic order, a distortion strains the crystal by up to 0.8% and shifts atoms by up to 0.05 Å, which is averaged out in the structure that is given.", "Without a U, the gap in r²SCAN of a compound with moments on an open d shell can be several times too narrow.", "The ground state leaves out spin–orbit coupling, which is strong on Ru, and can change or remove the moments, and with them the order and any gap."]}}